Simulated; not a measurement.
{"formula": "Ga2O3", "space_group": "R-3c", "property": "point defect", "of": {"defect": "Ga vacancy"}, "method": {"name": "HSE06 supercell at one k-point, with the atoms relaxed from where r²SCAN left them after a search in PBEsol, and corrected for its size, with r²SCAN's changes of energy in a larger supercell of 190 atoms", "program": "VASP 6.6.1, with our DFT code for the band gap and the permittivities, and pydefect 0.10.1 for the correction", "known_error": "This sort of defect wasn't checked systematically, but donors' levels deeper than 0.1 eV were 0.3 eV from measured ones on average, and anion vacancies' 0.5 eV; it binds localised holes less deeply than our study in r²SCAN, by up to 2 eV in the widest gaps; those tests had no larger supercell and no relaxation in the hybrid."}, "notes": ["Charges from +3 to −3 were calculated, in a supercell of 80 atoms whose images lie 10.0 Å apart. There, at one mean-value k-point, away from Γ, VASP relaxed 59 defect structures with PBEsol, and then, with r²SCAN, the best at each charge that the defect held. A relaxation stops, often at its first step in the second functional, once it is predicted to gain under 4 meV more in the first or 8 meV in the second, and that gain is counted. One that runs out of steps may have up to 50 meV left. The size correction (after Kumagai and Oba) uses a static permittivity of 12.3 to 18.0 by axis.", "VASP then relaxed the perfect cell and eight of the defect's structures in HSE06, on the same lattice. The perfect cell's atoms hardly moved. The valence-band top is the perfect cell's highest level, moved by r²SCAN's step from its k-point to the true top, and the gap of 4.6 eV is HSE06's by our DFT code.", "At a charge of −1 or above, the vacancy's holes can bond the anions around it in many ways. So further starting structures brought those anions together, or moved one towards the empty site. The most promising new structures, if any, were also relaxed in r²SCAN, and count where it finds them clearly lower. A still lower one isn't ruled out.", "Only the nearest neighbours are listed, so longer bonds may be left out.", "The remaining notes are on the crystal's structure and ground state.", "The measured crystal that matches it was made under high pressure, and may be only metastable at normal pressure.", "A real form can lie above another if it is made at high pressure or temperature. DFT can also misrank two forms, as r²SCAN puts rutile above anatase, and hcp Co above bcc.", "The gap in r²SCAN is typically 20 to 30% too narrow, by our tests."], "caution": "Some of these results are doubtful; see the notes after them.", "values": {"host_band_gap_eV": 4.62, "stable_charges": null, "transition_levels": [{"charges": "+3/+2", "above_valence_band_eV": null, "below_conduction_band_eV": null}, {"charges": "+2/+1", "above_valence_band_eV": null, "below_conduction_band_eV": null}, {"charges": "+1/-2", "above_valence_band_eV": null, "below_conduction_band_eV": null}, {"charges": "-2/-3", "above_valence_band_eV": 1.97, "below_conduction_band_eV": 2.65}], "capture_of_a_carrier": {"charge_before": -2, "captures": "electron", "zero_phonon_line_eV": 2.65, "relaxation_energy_eV": 1.35, "mean_phonon_energy_meV": 58, "huang_rhys_factor": 23.1, "classical_barrier_to_nonradiative_capture_eV": 0.32, "emission_peak_if_radiative_eV": 1.3, "emission_width_at_300_K_eV": 0.73}}, "structure": {"cell": {"a": 4.985, "c": 13.441}, "sites": [["Ga", "12c", 0, 0, 0.1446], ["O", "18e", 0.3036, 0, 0.25]], "relaxed_in": "r²SCAN", "starting_structure": "a measured one from the Crystallography Open Database"}, "ground_state": {"method": "r²SCAN", "program": "our DFT code", "energy_above_hull_meV_per_atom": 18, "magnetic_order": "none"}, "notes_on_the_results": {"notes": ["With r²SCAN, VASP also relaxed the states that are stable or nearly so in a larger supercell, of 190 atoms whose images lie 13.3 Å apart, and corrected them likewise. That changed their energies by +0.15 eV at +3, +0.16 eV at +2, +0.10 eV at +1, −0.07 eV at −2 and −0.14 eV at −3. HSE06 wasn't run in that cell, and its energies at those charges are given the same changes.", "As the Fermi level rises through the gap, the defect's charge seems to go from +3 to +2, then +1, then −2, then −3. (+3/+2) isn't settled, and came out 0.72 eV above the valence-band top and 3.90 eV below the conduction-band bottom. (+2/+1) isn't settled, and came out 1.30 eV above the valence-band top and 3.32 eV below the conduction-band bottom. (+1/−2) isn't settled: at a charge of −1, a further hole may well be held like the one before it, but this method can't show by how much. The charge of +1 may not be stable at all, since the state at a charge of −1 may lie lower. (−2/−3) lies 1.97 eV above the valence-band top and 2.65 eV below the conduction-band bottom.", "Counting from the valence-band top, the study from r²SCAN's energies, in the same gap, has (+3/+2) at 0.44 eV; (+2/+1) at 1.31 eV; (+1/−2) unsettled at 1.63 eV; (−2/−3) at 2.41 eV. That study's energy at a charge of −2 isn't plain r²SCAN's, whose self-interaction tends to spread a carrier. The trapped hole's energy is taken from its orbital, as calculated in the same structure without that carrier. Not all of that study's levels are settled.", "At a charge of −3, its 6 nearest O (at first 1.92 to 2.08 Å away) move about 0.15 Å outwards. At a charge of −2, with one unpaired electron and 75% of the atoms' spin on one O, its 6 nearest O (at first 1.92 to 2.08 Å away) move about 0.15 Å outwards. At a charge of +1, one O atom nearby moves 1.9 Å, into the empty site, and then has 2 O at 1.43 to 1.46 Å. At a charge of +2, with one unpaired electron and 82% of the atoms' spin on two O, one O atom nearby moves 1.9 Å, into the empty site, and then has 2 O at 1.29 to 1.39 Å. At a charge of +3, one O atom nearby moves 2.0 Å, into the empty site, and then has 2 O at 1.36 to 1.43 Å, while one other O atom moves 1.3 Å, and 4 atoms have between them formed 3 O–O bonds of 1.36 to 1.45 Å.", "The defect's own relaxation in HSE06 gained 0.96 eV at +3, 0.18 eV at +2, 0.08 eV at +1, 0.32 eV at −2 and 0.03 eV at −3. With self-interaction taken out, the study in r²SCAN traps a hole 2.41 eV from the valence-band top, at a charge of −2. Methods can differ by half an eV or more on such a carrier, even on one structure.", "At a charge of −2 the defect can capture an electron from the conduction-band bottom, which frees 2.65 eV. The atoms then move, by 2.3 amu^½ Å in mass-weighted distance, and give 1.35 eV to phonons, so the emission peaks at 1.30 eV. Of that relaxation, 0.37 eV is the correction for the cell's size, mostly for the ions' polarisation beyond it. The motion and its forces are only those within the cell. By the forces that set off that motion, the phonons' mean energy is 58 meV, and so the Huang–Rhys factor is 23. That makes the band 0.66 eV wide at half its height in the cold, and 0.73 eV at 300 K. The two states' parabolas cross 0.32 eV up, which is the classical barrier to capture without light. Any error in HSE06's gap passes into these energies. Stiff modes rule the phonons' mean energy, so the Huang–Rhys factor is a lower bound. In our one test, HSE06 put the emission of C in GaN 0.6 eV too low.", "These further numbers aren't settled. States at a charge of 0 and −1 aren't counted, since a carrier is held only weakly or loosely, and a distortion that wasn't calculated might trap it. If they are counted, then by HSE06's own states, at +3, +2, +1, 0, −1, −2 and −3, the metastable (−1/−2) lies 1.59 eV above the valence-band top, (+1/−2) lies 1.86 eV above the valence-band top, the uncounted state at a charge of −1 misses being stable by 0.27 eV and the uncounted state at a charge of 0 misses being stable by 0.36 eV.", "HSE06 often makes so wide a gap too narrow, by a few tenths of an eV or, in the widest, by over 2 eV, so levels may lie further from one edge or both than is given, and one just inside the true gap may be missed.", "The remaining notes are on the crystal's structure and ground state.", "The crystal lies 18 meV per atom above another structure of this formula, a measured one (COD 2004987) in space group C2/m."]}, "run_times": {"this_property": ["Our DFT code, r²SCAN single point (10 atoms, 98 k-points): 4 s on 4 vCPUs (AMD EPYC).", "Our DFT code, HSE06 single point with band energies (10 atoms, 4×4×4 k-mesh, bands at 1 k-point): 14 s on 16 vCPUs (AMD EPYC).", "Our DFT code, r²SCAN single point with band energies (10 atoms, 6×6×6 k-mesh, bands at 4 k-points): 6 s on 4 vCPUs (AMD EPYC).", "Our DFT code, r²SCAN DFPT Γ-point phonons, permittivity and Born charges with their ground state (10 atoms, 98 k-points, further k-points of its own for the field's response): 11 s on 16 vCPUs (AMD EPYC).", "pydefect, finite-size charge corrections, 88 runs: 2 to 5 s each on 4 vCPUs, summing to 3.6 min.", "Its runs, timed or not, include those on the perfect crystal, and the semilocal search for the defect's structures."]}}